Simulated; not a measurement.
{"property": "segregation of a dopant, solute or vacancy to a planar fault", "host": "Au", "host_structure": "fcc", "fault": "coherent twin boundary on (1 1 1)", "guest": "Ni on a site of Au", "series": ["Guests on sites of Au at the coherent twin boundary on (1 1 1) in fcc Au"], "definition": "A segregation energy is that of the cell with the guest at a site, less that with it at the reference, 7.2 Å from the fault's middle. A negative one means that the fault binds the guest.", "method": "r²SCAN, with plane waves and PAW, in a fixed periodic cell of 168 sites, in which the faults lie 17 Å apart and the guest 10.1 Å from its images. The learned potential PET-MAD, which knows no charge, relaxed 12 starts, with the guest or its neighbours pushed off each site. r²SCAN relaxed every atom, from each ideal site, keeping each start's symmetry. The plane waves faded out smoothly about a cutoff of 480 eV, with Gaussian smearing of 0.2 eV, and energies are taken to zero width. It was relaxed on 4×4×1 k-points, and its energy is on 6×6×2. The DFT code's search for lower electronic states ran on each final structure, on the coarser mesh, and included magnetic ones. PBEsol and RPBE repeated the main sites as single points on r²SCAN's structures, at 360 and 360 eV. The structures were scaled by 0.990 for PBEsol and 1.018 for RPBE, which brings the pure host to that functional's own volume. There is no spin–orbit coupling, and no vibration or temperature. Neighbours are listed out to 3.56 Å, or to 1.22 times the nearest one's distance if that is more.", "known_errors": "No segregation energy has been checked directly. The changes that they imply in an intrinsic fault's energy missed their check against four measured alloys of Cu and Ag, with 5 to 10% of solute: all fell, as measured, but the median error was 75% (8 mJ/m²), and the three of Cu fell too far. Wider or longer cells, or denser k-meshes, moved the energies of ten substitutional solutes in nonmagnetic elemental metals by 0.005 eV (5%) on average, and at most by 0.02. Larger cells weren't tried in compounds. A search with three times the starts and no symmetry changed one of 13 cases drawn at random, none of them an interstitial, by over 0.01 eV. That was Ni in TiN, by 0.06, which can leave its site in several directions. A metal's expansion is an estimate, corrected by the finer mesh's stress and a guessed stiffness, and can differ by 0.05 Å from its relaxed structure's.", "segregation_energy_on_the_site_nearest_the_fault's_middle_eV": {"r2SCAN": 0.052, "PBEsol": 0.051, "RPBE": 0.04}, "agreement": "The methods agree on the sign. They span 0.012, or 25% of their mean size.", "lowest_site_near_the_fault": {"height_ang": -2.39, "segregation_energy_eV": {"r2SCAN": 0.027, "PBEsol": 0.03, "RPBE": 0.023}}, "sites": [{"height_ang": 0.0, "segregation_energy_eV": {"r2SCAN": 0.052, "PBEsol": 0.051, "RPBE": 0.04}, "r2SCAN": {"without_the_guest": {"stacking": "hexagonal", "neighbours_ang": "6 Au at 2.916, 6 Au at 2.927", "bader_charge_e": 0.0}, "neighbours_ang": "12 Au at 2.852", "move_off_the_site_ang": 0.0, "bader_charge_e": 0.39, "moment_muB": 0.36, "segregation_on_the_coarser_mesh_eV": 0.039}}, {"height_ang": -2.39, "segregation_energy_eV": {"r2SCAN": 0.027, "PBEsol": 0.03, "RPBE": 0.023}, "r2SCAN": {"without_the_guest": {"stacking": "cubic", "neighbours_ang": "9 Au at 2.916, 3 Au at 2.927", "bader_charge_e": 0.0}, "neighbours_ang": "3 Au at 2.837, 6 Au at 2.854, 3 Au at 2.859", "move_off_the_site_ang": 0.01, "bader_charge_e": 0.4, "moment_muB": 0.4, "segregation_on_the_coarser_mesh_eV": 0.018}}, {"height_ang": -4.78, "segregation_energy_eV": {"r2SCAN": 0.003}, "r2SCAN": {"without_the_guest": {"stacking": "cubic", "neighbours_ang": "12 Au at 2.917", "bader_charge_e": 0.0}, "neighbours_ang": "6 Au at 2.844, 6 Au at 2.854", "move_off_the_site_ang": 0.0, "bader_charge_e": 0.39, "moment_muB": 0.35, "segregation_on_the_coarser_mesh_eV": 0.002}}, {"height_ang": -7.16, "role": "the reference", "stands_at_eV": 0.0, "r2SCAN": {"without_the_guest": {"stacking": "cubic", "neighbours_ang": "12 Au at 2.917", "bader_charge_e": 0.0}, "neighbours_ang": "6 Au at 2.842, 6 Au at 2.854", "move_off_the_site_ang": 0.0, "bader_charge_e": 0.39, "moment_muB": 0.35}}], "change_in_the_fault's_energy_for_each_percent_of_those_sites_mJ_per_m2": {"about": "It's an estimate for dilute guests spread at random, with no segregation. One part sums the energies on the 3 atomic planes of Au nearest the fault, and is uncertain by about 0.3, from the reference alone. The other is from the clean fault's energies in the DFT code under biaxial strains of ±2%, as each per cent changes the lattice by −0.121%, taken as alike along all axes.", "r2SCAN": 1.3, "its_parts": {"from_the_sites": 2.3, "from_the_lattice": -1.0}}, "relaxation_volume_at_the_reference_from_the_cell's_pressure_r2SCAN_ang3": -6.4, "clean_fault_r2SCAN": {"energy_mJ_per_m2": 15.0, "expansion_along_the_normal_ang": 0.02, "volume_for_each_site_ang3": 17.57}, "perfect_crystal_r2SCAN": {"space_group": "Fm-3m (225)", "unstrained_cell_to_which_the_indices_refer": {"a_ang": 4.124, "b_ang": 4.124, "c_ang": 4.124, "alpha": 90.0, "beta": 90.0, "gamma": 90.0}, "bulk_modulus_at_fixed_shape_and_sites_GPa": 154}, "structures_r2SCAN": {"about": "The atoms are those nearest the guest, in Å from it, with z along the fault's normal.", "cell_ang": [[8.749, -5.051, 0.0], [0.0, 10.103, 0.0], [0.0, 0.0, 33.4]], "at_a_height_of_0.0_ang": ["Ni 0.000 0.000 0.000", "Au 1.417 2.473 0.000", "Au 2.850 -0.010 0.000", "Au -1.433 -2.464 0.000", "Au 1.433 -2.464 0.000", "Au -2.850 -0.010 0.000", "Au -1.417 2.473 0.000", "Au 1.425 0.823 -2.330", "Au 1.425 0.823 2.330", "Au 0.000 -1.646 -2.330", "Au 0.000 -1.646 2.330", "Au -1.425 0.823 -2.330", "Au -1.425 0.823 2.330", "Au -2.933 -1.694 -2.389", "Au -2.933 -1.694 2.389", "Au 2.933 -1.694 -2.389", "Au 2.933 -1.694 2.389", "Au 0.000 3.387 -2.389", "Au 0.000 3.387 2.389", "Au -1.456 -0.841 -4.746", "Au -1.456 -0.841 4.746", "Au 1.456 -0.841 -4.746", "Au 1.456 -0.841 4.746", "Au 0.000 1.682 -4.746", "Au 0.000 1.682 4.746", "Au 2.902 3.362 -2.377", "Au 2.902 3.362 2.377", "Au 4.362 0.832 -2.377", "Au 4.362 0.832 2.377", "Au -1.460 -4.194 -2.377"], "at_the_reference": ["Ni 0.000 0.000 0.000", "Au 1.424 0.822 -2.318", "Au 0.000 -1.645 -2.318", "Au -1.424 0.822 -2.318", "Au -1.424 -0.822 2.320", "Au 1.424 -0.822 2.320", "Au 0.000 1.644 2.320", "Au 1.427 2.472 0.000", "Au 2.854 0.000 0.000", "Au -1.427 -2.472 0.000", "Au 1.427 -2.472 0.000", "Au -2.854 0.000 0.000", "Au -1.427 2.472 0.000", "Au -2.931 -1.692 -2.377", "Au 2.931 -1.692 -2.377", "Au 0.000 3.385 -2.377", "Au 2.931 1.692 2.379", "Au 0.000 -3.385 2.379", "Au -2.931 1.692 2.379", "Au -1.456 -0.841 -4.734", "Au 1.456 -0.841 -4.734", "Au 0.000 1.681 -4.734", "Au 1.456 0.841 4.736", "Au 0.000 -1.682 4.736", "Au -1.456 0.841 4.736", "Au 2.902 3.361 -2.363", "Au 4.362 0.833 -2.363", "Au -1.460 -4.194 -2.363", "Au 1.460 -4.194 -2.363", "Au -4.362 0.833 -2.363"]}, "run_times": ["r²SCAN relaxation of the perfect crystal, in the DFT code (1 atoms): 12 s on 8 vCPUs (AMD EPYC).", "r²SCAN relaxation of a fault, with single points of it and of the perfect crystal, in the DFT code, in which at least one calculation stopped for want of memory (14 atoms): 429 s on 16 vCPUs (AMD EPYC).", "a search of a guest's sites and forms on the learned potential PET-MAD (168 atoms): 49 s on 16 vCPUs (AMD EPYC).", "r²SCAN runs of the wide cell without a guest, in the DFT code, 2 runs (168 atoms): 103 to 431 s each on 16 vCPUs (AMD EPYC, AMD EPYC 9755).", "r²SCAN relaxation and single point of a guest at one site, in the DFT code, 4 runs (168 atoms): 101 to 206 s each on one H100.", "PBEsol search for the perfect crystal's volume, in the DFT code (1 atoms): 5 s on 8 vCPUs (AMD EPYC).", "PBEsol single points on r²SCAN's structures, in the DFT code, 2 runs (168 atoms): 35 to 38 s each on one H100.", "PBEsol single points on r²SCAN's structures, in the DFT code (168 atoms): 3,008 s on 16 vCPUs (Intel Xeon).", "RPBE search for the perfect crystal's volume, in the DFT code (1 atoms): 5 s on 8 vCPUs (AMD EPYC).", "RPBE single points on r²SCAN's structures, in the DFT code, 3 runs (168 atoms): 828 to 1,714 s each on 16 vCPUs (AMD EPYC, Intel Xeon)."]}